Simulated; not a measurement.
{"formula": "SrPt2SnBi", "space_group": "P2_1/m", "property": "optical response and colour of a metal", "method": {"name": "r²SCAN+rVV10", "program": "dft", "known_error": "In our tests on 21 metals, its reflectance near 633 nm missed the measured one by 4 percentage points in the median, but by 19 to 28 in copper, TiN and AuAl₂, and in an earlier test by 38 in VN."}, "notes": ["The spectrum is that of independent particles, without local fields or spin–orbit coupling. The free electrons' damping isn't calculated, but taken as 0.1 eV. The transitions between bands are smeared by 0.1 eV, and their lifetimes, which would smooth peaks and dips, are left out.", "A reflectance is a flat surface's at normal incidence, and the colour is that of its mirror reflection in daylight. They and ε are means over polarisations. The film is free-standing and has that mean ε, and the sunlight is AM1.5G. The sphere is far smaller than the wavelength, and a value for a range is a mean over photon energy.", "The lowest plasmon is taken as the first energy at which ε₁ rises through zero with an ε₂ under 2, or under 5 if that zero is sharp. The strongest peak of energy loss can lie far higher. Over 8 eV ε₁ often grazes zero, so the plasmon can be many eV wide, and another zero could have counted. Its energy hasn't been tested against measurement."], "structure": {"cell": {"a": 4.945, "b": 4.697, "c": 10.383, "beta": 93.79}, "sites": [["Sr", "2e", 0.238, 0.25, 0.2412], ["Pt", "2e", 0.2735, 0.25, 0.6434], ["Pt", "2e", 0.8259, 0.25, 0.0008], ["Sn", "2e", 0.3115, 0.25, 0.8957], ["Bi", "2e", 0.7541, 0.25, 0.5044]], "relaxed_in": "r²SCAN+rVV10", "starting_structure": "a calculated one from the Open Quantum Materials Database"}, "values": {"unscreened_plasma_energy_of_free_electrons_eV": 3.84, "least_unscreened_plasma_energy_over_polarisations_eV": 2.52, "polarisation_of_plasmon_and_onset": "in the direction in which the crystal conducts best", "lowest_plasmon_eV": 11.8, "interband_onset_eV": null, "reflectance_percent": {"450 nm": 43, "550 nm": 55, "633 nm": 60, "650 nm": 60}, "permittivity_at_633_nm": {"ε1": -5.9, "ε2": 15}, "interband_ε2": {"0.5 eV": 45, "0.75 eV": 47, "1 eV": 45, "1.25 eV": 27, "1.5 eV": 21, "2 eV": 14, "3 eV": 8.6, "5 eV": 7.6}, "plasmonic_quality_−ε1/ε2_at_633_nm": 0.4, "colour_CIELAB": {"L*": 79, "a*": 0, "b*": 11, "C*": 11}, "sunlight_absorbed_by_an_opaque_piece_percent": 40, "daylight_through_a_10_nm_film_percent": 34, "width_of_hyperbolic_range_eV": 0.0, "absorption_of_a_small_sphere_in_water_um2_per_um3": {"400 to 700 nm": 24, "700 to 1350 nm": 5.3}, "mean_interband_ε2_from_800_to_2500_nm": 37}, "ground_state": {"method": "r²SCAN+rVV10", "program": "dft", "energy_above_hull_meV_per_atom": 18, "magnetic_order": "none"}, "notes_on_the_results": {"notes": ["The free electrons' plasma energy is 3.84 eV (4.5 along b, 4.2 along a and 2.5 along c). The plasmon is given for light polarised in the direction in which the crystal conducts best. That polarisation's ε₁ first rises through zero at 3.18 eV, but with an ε₂ of 8.5 that is too damped to count as a plasmon. The lowest zero that is sharp, or has little loss, is the plasmon at 11.80 eV.", "For light polarised in the direction in which the crystal conducts best, the ε₂ of the transitions between bands is already over 1 at 0.3 eV, the lowest energy that is looked at, so no onset is given. A clear window, in which it stays under 1 just above the plasmon, is looked for only where the plasmon lies under 5 eV.", "At 633 nm, by axis, ε is −12 + 14i at 17° from a, −6.9 + 12i along b and 0.94 + 18i at 21° from c. Depending on the polarisation, the reflectance runs from 52 to 68%, a contrast of 16 points.", "The absorption of a small sphere of it in water has no strong, clear peak between 0.5 and 5 eV, but rises to 58 μm² per μm³ by 5 eV. The sphere's plasmon needs ε₁ near −3.5 and a small ε₂.", "From 4.19 eV to 6.13 eV, ε₁ is negative for one polarisation and positive for another, and that is the widest of several such stretches. But to count as hyperbolic it has to be larger in size than ε₂ in both, and no such range is 0.05 eV wide. Within that stretch it comes nearest at 5.96 eV, where ε is −1.4 + 5.5i at 21° from a and 1.6 + 6.6i at 25° from c."]}, "run_times": {"this_property": ["r²SCAN+rVV10 single point with independent-particle optics (10 atoms, 252 k-points, 126-point k-mesh for the optics, 175 bands, k·p interpolation between the k-points): 37 s on 16 vCPUs (AMD EPYC)."]}}